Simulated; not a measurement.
{"formula": "SrBi2PuO8", "space_group": "Cmmm", "property": "band gap", "method": {"name": "HSE06, without phonons or spin–orbit coupling", "program": "dft", "known_error": "In our tests HSE06 left no gap in two magnets that are measured to have one of about 1 eV or more."}, "notes": ["The calculation keeps the crystal's symmetry, so it could miss a gap that needs orbitals or charges to order, or atoms to pair.", "The remaining notes are on the crystal's structure and ground state.", "A partly filled 5f shell has several states in r²SCAN, and a calculation can end in one that is up to 0.1 eV per atom above the lowest, with another gap and another ranking of the magnetic orders.", "r²SCAN can give a metal moments that are too large, or that the real one lacks, and can choose the wrong order."], "caution": "The crystal's structure or ground state is in some doubt; see the notes after the results.", "structure": {"cell": {"a": 7.236, "b": 7.433, "c": 7.124}, "sites": [["Sr", "2a", 0, 0, 0], ["Bi", "4l", 0, 0.5, 0.2435], ["Pu", "2d", 0, 0, 0.5], ["O", "4i", 0, 0.3247, 0], ["O", "4j", 0, 0.2702, 0.5], ["O", "8o", 0.1884, 0, 0.2925]], "relaxed_in": "r²SCAN", "starting_structure": "a calculated one from the Alexandria database"}, "values": {"band_gap_eV": 0.0}, "ground_state": {"method": "r²SCAN", "program": "dft", "energy_above_hull_meV_per_atom": 123, "band_gap_eV": 0.0, "band_gap_with_spin_orbit_eV": 0.0, "magnetic_order": "antiferromagnetic"}, "notes_on_the_results": {"notes": ["The valence and conduction bands overlap, by at least 0.21 eV.", "The remaining notes are on the crystal's structure and ground state.", "The ground state's moments on plutonium are the spins alone, without the orbital moments that spin–orbit coupling brings. The real moments on plutonium, and their order, may be quite different, or they may vanish.", "r²SCAN puts the filled 5f levels of plutonium too high and the empty ones too low, which can close a gap. Such salts are usually insulators, so the real crystal may well have a gap."]}, "run_times": {"this_property": ["HSE06 single point with band energies (24 atoms, 48 k-points, bands at 7 k-points, spin-polarised): 19 min on 16 vCPUs (Intel Xeon).", "HSE06 single point with band energies (24 atoms, 48 k-points, bands at 7 k-points, spin-polarised): 9.6 min on 32 vCPUs (Intel Xeon).", "PBEsol+U single point, 6 runs (24 atoms, 9 k-points, spin-polarised): 7 to 19 s each on 4 vCPUs (AMD EPYC), summing to 79 s.", "PBEsol+U search for the lowest filling of the orbitals (24 atoms, 9 k-points, spin-polarised, light settings): 77 s on 4 vCPUs (AMD EPYC).", "HSE06 single point (24 atoms, 48 k-points, spin-polarised): 11 min on 16 vCPUs (Intel Xeon).", "HSE06 single point with band energies, with its SCF unconverged, 2 runs (24 atoms, 48 k-points, bands at 7 k-points, spin-polarised): 75 s to 1.9 min each on 32 vCPUs (AMD EPYC).", "Together these used 15 vCPU-hours."]}}